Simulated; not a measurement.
{"formula": "Ti3PN", "space_group": "Cmcm", "property": "orbital make-up of the electronic states", "method": {"name": "r²SCAN, with Löwdin's projections of the states", "program": "our DFT code", "known_error": "In our tests on 61 crystals, our DFT code and VASP agreed within 0.05 eV on a centre and 1 point on a share nine times in ten, but another choice of orbitals often changes a share by 10 to 60% of itself, and typically moves a centre by 0.1 eV, or by 0.3 for an early metal's d and 0.7 for a metal's p."}, "notes": ["Our DFT code projects the states on free atoms' orbitals, made orthogonal by Löwdin's method, and our own script averages over energy, so counts and shares are approximate.", "A shell's centre is the mean energy of the middle 80% of its filled states, over all its element's atoms, and its marks are the means around their 10% and 90% points. Its count includes its share of the bonds, so a formally empty shell has one too.", "What a shell has below the lowest energy that is counted, as in the 2s bands of N, O and F, is left out, so its count can be short.", "Energies are from the Fermi level, and states are counted down to −12 eV. A shell may have gaps between its marks, so its centre is a mean and needn't be a level. Weight in a distant band can pull a mark far out, and the centre too.", "Densities of states are of both spins, and are converged to about 5%, except beside narrow peaks and in dips. Those at the Fermi level are averaged over about 0.1 eV, so beside a steep edge they take in its tail.", "The rest of the states lies in shells that aren't named, such as most elements' outer s, or in no orbital, as between the atoms. Most metals' empty p shells aren't projected on, so their neighbours' counts and shares take in part of that weight."], "values": {"filled_shells": {"Ti 3d": {"electrons_per_atom": 2.9, "centre_eV": -2.48, "lower_mark_eV": -5.9, "upper_mark_eV": -0.5}, "P 3p": {"electrons_per_atom": 3.8, "centre_eV": -4.58, "lower_mark_eV": -6.4, "upper_mark_eV": -2.8}, "N 2p": {"electrons_per_atom": 4.1, "centre_eV": -5.35, "lower_mark_eV": -6.5, "upper_mark_eV": -4.0}}, "states_at_the_fermi_level_per_eV_per_atom": 0.42, "mean_states_per_eV_per_atom_in_ranges_from_the_fermi_level": {"−1.5 to 0 eV": 0.53, "−0.3 to 0 eV": 0.32, "0 to 0.3 eV": 0.51, "0 to 1.5 eV": 0.7}, "shares_at_the_fermi_level_percent": {"Ti 3d": 88, "P 3p": 3, "N 2p": 3, "the rest": 6}, "states_at_the_fermi_level_per_eV_per_atom_of_its_element": {"Ti 3d": 0.61, "P 3p": 0.067, "N 2p": 0.057}}, "structure": {"cell": {"a": 3.195, "b": 10.114, "c": 7.788}, "sites": [["Ti", "4c", 0, 0.0592, 0.25], ["Ti", "8f", 0, 0.366, 0.0545], ["P", "4c", 0, 0.7441, 0.25], ["N", "4a", 0, 0, 0]], "relaxed_in": "r²SCAN", "starting_structure": "a calculated one, made by putting other elements into a structure from the Materials Project or the Crystallography Open Database and relaxing it with the learned potential PET-OMat"}, "ground_state": {"method": "r²SCAN", "program": "our DFT code", "energy_above_hull_meV_per_atom": 0, "magnetic_order": "none"}, "notes_on_the_results": {"notes": ["Within 1.5 eV of the Fermi level the density of states, per eV and atom and averaged over about 0.1 eV, is highest (1.01) at the upper end of that range. Within 1.5 eV of the Fermi level it is lowest (0.29) at −0.25 eV."]}, "run_times": {"this_property": ["Our DFT code, r²SCAN single point with density of states (10 atoms, 720 k-points, 4,356-point k-mesh for the density of states): 17 s on 16 vCPUs (AMD EPYC)."]}}